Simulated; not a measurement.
{"formula": "Mg2P2O7", "space_group": "C2/m", "property": "point defect", "of": {"defect": "Li on Mg's site"}, "method": {"name": "HSE06 supercell at one k-point, with the atoms held where r²SCAN left them after a search in PBEsol, and corrected for its size", "program": "VASP 6.6.1, with our DFT code for the band gap and the permittivities, and pydefect 0.10.1 for the correction", "known_error": "Only two deep acceptors' levels were checked, which were 0.06 and 0.13 eV deeper than measured; it binds localised holes less deeply than our study in r²SCAN, by up to 2 eV in the widest gaps."}, "notes": ["Charges from +1 to −1 were calculated, in a supercell of 88 atoms whose images lie 9.8 Å apart. There, at one mean-value k-point, away from Γ, VASP relaxed eight defect structures with PBEsol, and then, with r²SCAN, the best at each charge that the defect held. A relaxation stops, often at its first step in the second functional, once it is predicted to gain under 4 meV more in the first or 8 meV in the second, and that gain is counted. One that runs out of steps may have up to 50 meV left. The size correction (after Kumagai and Oba) uses a static permittivity of 6.1 to 11.6 by axis.", "Only the nearest neighbours are listed, so longer bonds may be left out.", "The remaining notes are on the crystal's structure and ground state.", "The gap in r²SCAN is typically 20 to 30% too narrow, by our tests."], "caution": "Some of these results are doubtful; see the notes after them.", "structure": {"cell": {"a": 6.462, "b": 8.288, "c": 4.507, "beta": 103.66}, "sites": [["Mg", "4g", 0, 0.3121, 0], ["P", "4i", 0.2198, 0, 0.4065], ["O", "2c", 0, 0, 0.5], ["O", "4i", 0.3811, 0, 0.7131], ["O", "8j", 0.2264, 0.1524, 0.2203]], "relaxed_in": "r²SCAN", "starting_structure": "a calculated one from the Materials Project"}, "values": {"host_band_gap_eV": 7.5, "stable_charges": [0, -1], "further_charges_may_be_stable": true, "transition_levels": [{"charges": "0/-1", "above_valence_band_eV": 0.79, "below_conduction_band_eV": 6.71}]}, "ground_state": {"method": "r²SCAN", "program": "our DFT code", "energy_above_hull_meV_per_atom": 0, "magnetic_order": "none"}, "notes_on_the_results": {"notes": ["VASP then ran HSE06 on two of the defect's structures and on the perfect cell, with the atoms held. Those are the states that were stable in r²SCAN or might become so, and the hybrid hasn't tested any other charge. The valence-band top is the perfect cell's highest level, moved by r²SCAN's step from its k-point to the true top, and the gap of 7.5 eV is HSE06's by our DFT code.", "As the Fermi level rises through the gap, the defect's charge goes from 0 to −1. (0/−1) lies 0.79 eV above the valence-band top and 6.71 eV below the conduction-band bottom. No positive state was found to be stable in the gap (but no starting structure put a second hole into the first one's distortion).", "Counting from the valence-band top, the study from r²SCAN's energies, in the same gap, has (0/−1) at 1.83 eV. That study's energy at a charge of 0 isn't plain r²SCAN's, whose self-interaction tends to spread a carrier. The trapped hole's energy is taken from its orbital, as calculated in the same structure without that carrier.", "At a charge of −1, it has 4 O at 2.04 to 2.08 Å, where Mg had 6 O at 2.05 to 2.24 Å (of which 2 O are now 2.50 to 2.56 Å away). At a charge of 0, with one unpaired electron and 69% of the atoms' spin on one O, it has 5 O at 1.97 to 2.29 Å, where Mg had 6 O at 2.05 to 2.24 Å (of which 1 O is now 2.94 Å away), and lies 0.3 Å off the site.", "With self-interaction taken out, the study in r²SCAN traps a hole 1.83 eV from the valence-band top, at a charge of 0. Methods can differ by half an eV or more on such a carrier, even on one structure.", "HSE06 often makes so wide a gap too narrow, by a few tenths of an eV or, in the widest, by over 2 eV, so levels may lie further from one edge or both than is given, and one just inside the true gap may be missed.", "Another form of this crystal is 4 meV per atom lower, so this one may be unstable to a distortion that this supercell can't hold."]}, "run_times": {"this_property": ["Our DFT code, r²SCAN single point (11 atoms, 80 k-points): 5 s on 4 vCPUs (AMD EPYC).", "Our DFT code, HSE06 single point with band energies (11 atoms, 48 k-points, bands at 2 k-points): 16 s on 16 vCPUs (AMD EPYC).", "Our DFT code, r²SCAN single point with band energies (11 atoms, 192 k-points, bands at 4 k-points): 6 s on 4 vCPUs (AMD EPYC).", "Our DFT code, r²SCAN DFPT Γ-point phonons, permittivity and Born charges with their ground state (11 atoms, 80 k-points, further k-points of its own for the field's response): 13 s on 16 vCPUs (AMD EPYC).", "pydefect, finite-size charge corrections, 17 runs: 2 to 4 s each on 4 vCPUs, summing to 44 s.", "Its runs, timed or not, include those on the perfect crystal, and the semilocal search for the defect's structures."]}}